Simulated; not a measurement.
{"formula": "CsY(SeO3)2", "space_group": "Pa-3", "property": "infrared spectrum", "method": {"name": "r²SCAN, from the harmonic vibrations at Γ and the Born charges", "program": "dft", "known_error": "In our tests of r²SCAN on 200 measured infrared and Raman lines of 41 crystals, half of the frequencies were within 1.6% and nine in ten within 7%, soft ones worst, but no intensity was compared with a measurement."}, "notes": ["By symmetry, the optical modes are 4Ag + 4Eg + 12Tg, seen in Raman spectra alone; 17Tu, seen in infrared spectra alone; and 6Au + 6Eu, seen in neither.", "Only a few kinds of bond are examined in naming a mode's motion, so it may also stretch others.", "The lines are at their harmonic, transverse frequencies. Stability away from Γ wasn't calculated. Intensities are areas, averaged over directions and for a mole of the formula as it's written. A relative one has the largest as 100, and is null where symmetry forbids the line. Only the main shares of the kinetic energy are given.", "The remaining notes are on the crystal's structure and ground state.", "The gap in r²SCAN is typically 20 to 30% too narrow, by our tests."], "values": {"infrared_active_lines": 17, "strongest_line_cm-1": 698, "its_intensity_km_per_mol": 4342, "total_intensity_km_per_mol": 6671, "highest_polar_longitudinal_frequency_cm-1": 854, "lines": [{"frequency_cm-1": 47, "symmetry": "Tu", "relative_intensity": 0, "raman_active": false, "kinetic_energy": "Cs 90%"}, {"frequency_cm-1": 49, "symmetry": "Eu", "relative_intensity": null, "raman_active": false, "kinetic_energy": "Cs 97%"}, {"frequency_cm-1": 56, "symmetry": "Tu", "relative_intensity": 0, "raman_active": false, "kinetic_energy": "Cs 86%"}, {"frequency_cm-1": 60, "symmetry": "Au", "relative_intensity": null, "raman_active": false, "kinetic_energy": "Cs 37%, O 31%, Y 16%"}, {"frequency_cm-1": 66, "symmetry": "Au", "relative_intensity": null, "raman_active": false, "kinetic_energy": "Cs 42%, O 34%, Y 22%"}, {"frequency_cm-1": 72, "symmetry": "Tu", "relative_intensity": 0, "raman_active": false, "kinetic_energy": "Se 30%, Cs 29%, O 26%"}, {"frequency_cm-1": 79, "symmetry": "Tu", "relative_intensity": 0, "raman_active": false, "kinetic_energy": "Cs 30%, O 27%, Y 24%"}, {"frequency_cm-1": 83, "symmetry": "Eu", "relative_intensity": null, "raman_active": false, "kinetic_energy": "Se 50%, Y 29%, O 19%", "motion": "shifts SeO₃ groups"}, {"frequency_cm-1": 93, "symmetry": "Tu", "relative_intensity": 2, "raman_active": false, "kinetic_energy": "O 30%, Cs 29%, Se 28%"}, {"frequency_cm-1": 93, "symmetry": "Ag", "relative_intensity": null, "raman_active": true, "kinetic_energy": "Se 61%, O 39%", "motion": "shifts SeO₃ groups"}, {"frequency_cm-1": 103, "symmetry": "Tg", "relative_intensity": null, "raman_active": true, "kinetic_energy": "Se 60%, O 40%", "motion": "shifts SeO₃ groups"}, {"frequency_cm-1": 104, "symmetry": "Eg", "relative_intensity": null, "raman_active": true, "kinetic_energy": "O 62%, Se 38%", "motion": "turns SeO₃ groups"}, {"frequency_cm-1": 115, "symmetry": "Tg", "relative_intensity": null, "raman_active": true, "kinetic_energy": "O 78%, Se 22%", "motion": "turns SeO₃ groups"}, {"frequency_cm-1": 116, "symmetry": "Au", "relative_intensity": null, "raman_active": false, "kinetic_energy": "Se 47%, O 32%, Cs 21%", "motion": "shifts SeO₃ groups"}, {"frequency_cm-1": 121, "symmetry": "Tu", "relative_intensity": 0, "raman_active": false, "kinetic_energy": "O 60%, Se 23%"}, {"frequency_cm-1": 123, "symmetry": "Tu", "relative_intensity": 0, "raman_active": false, "kinetic_energy": "O 63%, Se 32%", "motion": "turns SeO₃ groups"}, {"frequency_cm-1": 139, "symmetry": "Tg", "relative_intensity": null, "raman_active": true, "kinetic_energy": "Se 59%, O 41%", "motion": "shifts SeO₃ groups"}, {"frequency_cm-1": 159, "symmetry": "Tg", "relative_intensity": null, "raman_active": true, "kinetic_energy": "O 51%, Se 49%", "motion": "shifts SeO₃ groups"}, {"frequency_cm-1": 160, "symmetry": "Eg", "relative_intensity": null, "raman_active": true, "kinetic_energy": "O 65%, Se 35%", "motion": "shifts SeO₃ groups"}, {"frequency_cm-1": 164, "symmetry": "Tu", "relative_intensity": 0, "raman_active": false, "kinetic_energy": "O 79%, Y 16%", "motion": "turns SeO₃ groups"}, {"frequency_cm-1": 171, "symmetry": "Eu", "relative_intensity": null, "raman_active": false, "kinetic_energy": "O 85%", "motion": "turns SeO₃ groups"}, {"frequency_cm-1": 192, "symmetry": "Tg", "relative_intensity": null, "raman_active": true, "kinetic_energy": "O 84%, Se 16%", "motion": "turns SeO₃ groups"}, {"frequency_cm-1": 203, "symmetry": "Tg", "relative_intensity": null, "raman_active": true, "kinetic_energy": "O 96%", "motion": "turns SeO₃ groups"}, {"frequency_cm-1": 210, "symmetry": "Tu", "relative_intensity": 5, "raman_active": false, "kinetic_energy": "Y 47%, O 44%"}, {"frequency_cm-1": 212, "symmetry": "Eu", "relative_intensity": null, "raman_active": false, "kinetic_energy": "Y 55%, O 32%"}, {"frequency_cm-1": 213, "symmetry": "Tu", "relative_intensity": 20, "raman_active": false, "kinetic_energy": "Y 66%, O 21%"}, {"frequency_cm-1": 217, "symmetry": "Au", "relative_intensity": null, "raman_active": false, "kinetic_energy": "Y 57%, O 42%"}, {"frequency_cm-1": 223, "symmetry": "Ag", "relative_intensity": null, "raman_active": true, "kinetic_energy": "O 100%", "motion": "turns SeO₃ groups"}, {"frequency_cm-1": 242, "symmetry": "Tu", "relative_intensity": 3, "raman_active": false, "kinetic_energy": "Y 63%, O 31%"}, {"frequency_cm-1": 362, "symmetry": "Tg", "relative_intensity": null, "raman_active": true, "kinetic_energy": "O 85%, Se 15%", "motion": "bends SeO₃ groups"}, {"frequency_cm-1": 372, "symmetry": "Eu", "relative_intensity": null, "raman_active": false, "kinetic_energy": "O 82%", "motion": "bends SeO₃ groups"}, {"frequency_cm-1": 374, "symmetry": "Tu", "relative_intensity": 4, "raman_active": false, "kinetic_energy": "O 82%", "motion": "bends SeO₃ groups"}, {"frequency_cm-1": 378, "symmetry": "Eg", "relative_intensity": null, "raman_active": true, "kinetic_energy": "O 90%", "motion": "bends SeO₃ groups"}, {"frequency_cm-1": 380, "symmetry": "Tu", "relative_intensity": 5, "raman_active": false, "kinetic_energy": "O 84%", "motion": "bends SeO₃ groups"}, {"frequency_cm-1": 389, "symmetry": "Tg", "relative_intensity": null, "raman_active": true, "kinetic_energy": "O 87%", "motion": "bends SeO₃ groups"}, {"frequency_cm-1": 416, "symmetry": "Ag", "relative_intensity": null, "raman_active": true, "kinetic_energy": "O 69%, Se 31%", "motion": "bends SeO₃ groups"}, {"frequency_cm-1": 426, "symmetry": "Tu", "relative_intensity": 5, "raman_active": false, "kinetic_energy": "O 70%, Se 27%", "motion": "bends SeO₃ groups"}, {"frequency_cm-1": 441, "symmetry": "Au", "relative_intensity": null, "raman_active": false, "kinetic_energy": "O 69%, Se 27%", "motion": "bends SeO₃ groups"}, {"frequency_cm-1": 443, "symmetry": "Tg", "relative_intensity": null, "raman_active": true, "kinetic_energy": "O 76%, Se 24%", "motion": "bends SeO₃ groups"}, {"frequency_cm-1": 698, "symmetry": "Tu", "relative_intensity": 100, "raman_active": false, "kinetic_energy": "O 81%, Se 19%", "motion": "stretches Se–O antisymmetrically"}, {"frequency_cm-1": 709, "symmetry": "Eu", "relative_intensity": null, "raman_active": false, "kinetic_energy": "O 81%, Se 19%", "motion": "stretches Se–O antisymmetrically"}, {"frequency_cm-1": 712, "symmetry": "Eg", "relative_intensity": null, "raman_active": true, "kinetic_energy": "O 83%, Se 17%", "motion": "stretches Se–O antisymmetrically"}, {"frequency_cm-1": 720, "symmetry": "Tg", "relative_intensity": null, "raman_active": true, "kinetic_energy": "O 83%, Se 17%", "motion": "stretches Se–O antisymmetrically"}, {"frequency_cm-1": 723, "symmetry": "Tu", "relative_intensity": 0, "raman_active": false, "kinetic_energy": "O 83%, Se 17%", "motion": "stretches Se–O antisymmetrically"}, {"frequency_cm-1": 806, "symmetry": "Tg", "relative_intensity": null, "raman_active": true, "kinetic_energy": "O 88%", "motion": "stretches Se–O"}, {"frequency_cm-1": 838, "symmetry": "Tu", "relative_intensity": 7, "raman_active": false, "kinetic_energy": "O 91%", "motion": "stretches Se–O symmetrically"}, {"frequency_cm-1": 845, "symmetry": "Au", "relative_intensity": null, "raman_active": false, "kinetic_energy": "O 91%", "motion": "stretches Se–O symmetrically"}, {"frequency_cm-1": 854, "symmetry": "Ag", "relative_intensity": null, "raman_active": true, "kinetic_energy": "O 92%", "motion": "stretches Se–O symmetrically"}, {"frequency_cm-1": 869, "symmetry": "Tg", "relative_intensity": null, "raman_active": true, "kinetic_energy": "O 89%", "motion": "stretches Se–O"}]}, "structure": {"cell": {"a": 8.857}, "sites": [["Cs", "4a", 0, 0, 0], ["Y", "4b", 0.5, 0.5, 0.5], ["Se", "8c", 0.2379, 0.2379, 0.2379], ["O", "24d", 0.0821, 0.1796, 0.6614]], "relaxed_in": "r²SCAN", "starting_structure": "a measured one from the Crystallography Open Database"}, "ground_state": {"method": "r²SCAN", "program": "dft", "energy_above_hull_meV_per_atom": 0, "magnetic_order": "none"}, "notes_on_the_results": {"notes": ["The Born charges, as means over directions and each element's atoms, are 1.34 for Cs, 4.51 for Y, 2.73 for Se and −1.88 for O. A line's dipole needn't follow from the mean Born charges, since their principal values run from 1.78 to 3.20 for Se and from −3.47 to −1.03 for O. A flat surface's strongest phonon polariton, at which the permittivity is −1, lies at 769 cm⁻¹."]}, "run_times": {"this_property": ["r²SCAN DFPT Γ-point phonons, permittivity and Born charges with their ground state (40 atoms, 3×3×3 k-mesh, further k-points of its own for the field's response): 1.8 min on 16 vCPUs (AMD EPYC)."]}}